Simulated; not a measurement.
{"step": "MoCl4* → MoCl3* + Cl*", "face": "Mo₅Si₃(110)", "about": "Part of a network of reactions for the thermal atomic layer deposition of Mo5Si3 on itself. The slab was cut from the crystal at rev-vdW-DF2's lattice (a = 9.661, c = 4.905 Å), and is 6.8 Å thick, with its lowest 39% of atoms held and Si outermost. In rev-vdW-DF2 it had the lowest surface energy of 18 endings of 3 low-index faces that aren't polar, each in its smallest cell, at chemical potentials midway between those of the film's equilibria with its two neighbouring solids. In rev-vdW-DF2's tests of this slab with Cl, CO and an adatom, a finer k-mesh than the energies' moved an energy of adsorption by up to 0.01 eV (0.7%), a wider cell (where the site was the same) by 0.010 eV (0.5%), and more held layers by 0.11 eV (5.8%), where the percentages are of those energies' mean size.", "method": "Plane-wave PAW DFT in our DFT code. rev-vdW-DF2 made the structures and vibrations, from starts that learned potentials proposed, and r²SCAN+rVV10, optB88-vdW and RPBE are single points on those structures. optB88-vdW is close kin to rev-vdW-DF2, so their agreement shows little, and RPBE has no dispersion, so it binds large fragments too weakly. A star marks what is adsorbed. Each fragment is alone in its cell on a clean face, where a film that grows is crowded and rough. Energies are electronic, with no zero-point energy unless they say so. The slab is Mo30Si24, with its lowest 21 atoms held, in a cell of 1.01 nm² by 22.5 Å, with a dipole correction. Its k-mesh is 2×2 shifted for structures and 3×3 for energies, which are extrapolated from a Gaussian smearing of 0.2 eV. Each energy had a search for lower electronic states. rev-vdW-DF2's also tested for a magnet, and the other methods have spin only where it found one. Wavenumbers are with the slab held still, so by the reduced mass the stretch of a bond to one of its atoms is too low, by up to about half where that atom is much the lighter. Reactants and products are each at their lowest found, and apart, from runs that aren't among those timed here. For a metal complex that any cycle doses, a whole silane, H2, O2, O3 and N2O, that is only among the forms in which it lands from the gas. Free molecules and solids were relaxed in rev-vdW-DF2 too, in cells and meshes of their own, and each method has one cutoff for them and the slab. Atoms count as bonded within 1.22 times the sum of their covalent radii plus 0.1 Å, and hollows of different stacking aren't told apart.", "search": "The learned potential PET-MAD began 18 scans and 40 guesses with the bonds half made, and refined the lowest, which it also tried at 24 other places. Another learned potential climbed from 32 copies of the lowest tops. A second search began from a low pose of MoCl4* that DFT had relaxed, and DFT also tried pulling that apart. DFT tried 4 of the lowest paths, and a lower one may exist. Moves between sites and conformers are taken to be faster than the step. One calculator jumped between all these structures, which is the likely cause of any warning on its trajectory's energy.", "known_errors": ["Against 15 barriers of small molecules on Ru, Rh, Ir and NiAl, derived from measurements (three are those of functionals that match molecular beams, one of them RPBE), the mean absolute error was 0.41 eV (46% of the mean size) in rev-vdW-DF2, 0.50 (55%) in r²SCAN+rVV10, 0.35 (39%) in optB88-vdW and 0.16 (18%) in RPBE. On average rev-vdW-DF2 put the 7 from the gas 0.56 eV (77%) too low, the 5 splittings on the surface 0.29 eV (31%) too low and the 3 recombinations 0.28 eV (22%) too high. In rev-vdW-DF2, 29 differences between them of over 0.2 eV (0.87 on average) were 58% off, and 86% had the right sign. So rev-vdW-DF2 missed our pass mark (0.2 eV and 25%, with differences under 50% off and 85% right in sign). RPBE met it. Trends between faces are barely tested. No measured case had a halogen, a precursor or a large ligand, or was on Mo or a silicide.", "In all 26 whole reactions that were checked against tabulated enthalpies (of metal halides, carbonyls and RuO₄), all four methods put the way from the gaseous precursor to the film too far uphill, by a mean 1.6 to 1.9 eV a molecule (47% to 57% of the mean size). Their spread doesn't show this error, and how it's shared among the steps is unknown.", "A random 162 steps were searched again on PET-MAD alone, about three times as hard and from another seed. In rev-vdW-DF2 its top was over 0.1 eV lower (about 14% of a typical barrier) in 24, and that much higher in 11. Only 10 of the lower ones were converged saddles that lead to the products, and those were at most 0.5 eV lower.", "As a test of the program alone, VASP made r²SCAN+rVV10 single points on the same structures for 1099 steps of smaller fragments without spin. Its barriers differed from our DFT code's by a mean 0.004 eV (0.6% of their mean size), and by at most 0.03."], "outcome": "The top is a saddle that was converged on DFT's forces, with a negative curvature along its mode. DFT relaxations from its two sides gave the structures before and after it. Those could stop at 0.05 eV/Å, so either may be a shelf and no true minimum.", "top_above_the_reactants_eV": {"rev-vdW-DF2": 0.02, "r²SCAN+rVV10": 0.02, "optB88-vdW": 0.01, "RPBE": 0.01, "range": "0.01 eV, of values near zero (0.01 eV without RPBE)"}, "top_above_the_free_molecule_eV": {"rev-vdW-DF2": -3.61, "r²SCAN+rVV10": -3.51, "optB88-vdW": -3.47, "RPBE": -1.76, "range": "1.85 eV, 60% of their mean size (0.14 eV without RPBE)", "signs": "agree"}, "reaction_energy_eV": {"rev-vdW-DF2": -1.36, "r²SCAN+rVV10": -1.41, "optB88-vdW": -1.38, "RPBE": -1.33, "range": "0.08 eV, 6% of their mean size (0.05 eV without RPBE)", "signs": "agree"}, "rates": {"about": "By transition-state theory, at kT/h over the highest in free energy of the top and the two sides, with no tunnelling, diffusion or count of equivalent paths. Where two fragments meet, a constant is per site, and is to be multiplied by both coverages. The adsorbate's atoms vibrate harmonically on a rigid slab, with imaginary modes and those under 50 cm⁻¹ raised to that, which understates the entropy of what is loosely bound.", "°C": [200, 300, 400], "forward": {"rev-vdW-DF2_zero_point_change_to_the_top_eV": -0.01, "rev-vdW-DF2_prefactor_over_the_top_at_300_°C_per_s": "3.9e+12", "log10_rate_constant_per_s": {"rev-vdW-DF2": [12.4, 12.5, 12.5], "r²SCAN+rVV10": [12.4, 12.5, 12.5], "optB88-vdW": [12.6, 12.6, 12.6], "RPBE": [12.6, 12.6, 12.7], "range": [0.2, 0.1, 0.2], "range_without_RPBE": [0.2, 0.1, 0.1]}}, "backward": {"rev-vdW-DF2_zero_point_change_to_the_top_eV": -0.01, "rev-vdW-DF2_prefactor_over_the_top_at_300_°C_per_s": "3.2e+12", "log10_rate_constant_per_s": {"rev-vdW-DF2": [-2.1, 0.4, 2.2], "r²SCAN+rVV10": [-2.7, 0.0, 1.8], "optB88-vdW": [-2.3, 0.3, 2.1], "RPBE": [-1.7, 0.8, 2.5], "range": [1.0, 0.8, 0.7], "range_without_RPBE": [0.6, 0.4, 0.4]}}, "from_the_gas": {"about": "Of an ideal gas that is trapped at every collision, and then either leaves or takes this step, on 15 sites a nm².", "collisions_per_site_and_s_at_10_Pa": [5200.0, 4800.0, 4400.0], "log10_chance_per_collision": {"rev-vdW-DF2": [0.0, 0.0, 0.0], "r²SCAN+rVV10": [0.0, 0.0, 0.0], "optB88-vdW": [0.0, 0.0, 0.0], "RPBE": [0.0, 0.0, 0.0], "range": [0.0, 0.0, 0.0], "range_without_RPBE": [0.0, 0.0, 0.0]}}}, "in_rev-vdW-DF2": {"apart": {"MoCl4*": "Mo to 3 Mo and 3 Si; Cl to 1 Si; Cl to 2 Mo (×2)", "MoCl3*": "Mo to 3 Mo and 3 Si; Cl to 2 Mo (×2)", "Cl*": "Cl to 2 Mo"}, "along_the_path": {"before": {"eV_against_the_top_on_the_structures_mesh": -0.02, "parting_Mo1–Cl2_Å": 2.61, "bonded": "Mo to 3 Mo and 3 Si; Cl to 1 Si; Cl to 2 Mo (×2)"}, "top": {"eV_against_the_top_on_the_structures_mesh": 0.0, "parting_Mo1–Cl2_Å": 2.82, "bonded": "Mo to 3 Mo and 3 Si; Cl to 1 Si; Cl to 2 Mo (×2)"}, "after": {"eV_against_the_top_on_the_structures_mesh": -0.55, "parting_Mo1–Cl2_Å": 3.84, "bonded": "Mo to 3 Mo and 3 Si; Cl to 1 Si; Cl to 2 Mo (×2)"}}, "at_the_top": {"bonds_to_the_slab_Å": {"Mo1–Si(s)": [2.48, 2.48, 2.58], "Mo1–Mo(s)": [3.04, 3.06, 3.17], "Cl2–Si(s)": [2.18], "Cl3–Mo(s)": [2.47, 2.52], "Cl5–Mo(s)": [2.44, 2.51]}, "own_bonds_Å": {"Mo1–Cl2": 2.82, "Mo1–Cl3": 2.91, "Mo1–Cl4": 2.34, "Mo1–Cl5": 2.65}, "bader_charge_e": -1.39, "bader_charges_e": {"Mo1": 0.8, "Cl2": -0.64, "Cl3": -0.53, "Cl4": -0.51, "Cl5": -0.51}, "work_function_eV": {"clean": 4.92, "with_it": 5.47}, "d_band_centre_of_the_bonded_atoms_when_clean_eV": -0.34, "largest_move_of_a_slab_atom_Å": 0.19, "wavenumbers_cm-1": "74i 53 92 94 104 132 141 160 173 185 192 261 276 280 342", "structure_Å": "Mo1 0.00 0.00 0.96; Cl2 -0.33 -2.51 2.20; Cl3 2.84 -0.55 1.23; Cl4 0.11 0.47 3.24; Cl5 -0.64 2.57 1.15; Mo(s) -0.66 -0.72 -2.06; Si(s) 1.06 1.04 -1.02; Mo(s) -1.68 1.76 -0.90; Mo(s) 1.91 -1.55 -0.83; Si(s) -2.24 -0.67 0.13; Si(s) -0.49 -2.36 0.04; Mo(s) 3.77 0.38 -0.92; Mo(s) 0.15 3.73 -0.93"}}, "doubts": ["Some of these results are doubtful; see the notes after them."], "notes_on_the_results": {"doubts": ["MoCl4* is 0.79 eV higher in rev-vdW-DF2 in the lowest pose found with no bond past the usual limit.", "On PET-MAD the molecule broke as it landed in 58 of 112 tries, so it probably also has a faster way to split than this one."]}, "run_times": ["a search for a fragment's poses with the learned potential PET-MAD (59 atoms): 759 s on 16 vCPUs (AMD EPYC).", "a search for a step's saddles with the learned potential PET-MAD, 2 runs (59 atoms): 1,124 to 1,399 s each on 16 vCPUs (AMD EPYC, Intel Xeon).", "rev-vdW-DF2 search for a saddle and its ends in our DFT code, with the learned potential PET-MAD choosing the steps, 4 runs (59 atoms): 426 to 5,149 s each on 16 vCPUs (AMD EPYC, Intel Xeon).", "rev-vdW-DF2 relaxation of a slab in our DFT code (54 atoms): 20 s on 16 vCPUs (AMD EPYC).", "rev-vdW-DF2 single point on a slab in our DFT code, with a search for lower electronic states, 3 runs (54 to 59 atoms): 14 to 132 s each on 16 vCPUs (AMD EPYC, Intel Xeon).", "r²SCAN+rVV10 single point on a slab in our DFT code, with a search for lower electronic states, 2 runs (54 to 59 atoms): 65 to 105 s each on 16 vCPUs (AMD EPYC, Intel Xeon).", "optB88-vdW single point on a slab in our DFT code, with a search for lower electronic states, 2 runs (54 to 59 atoms): 19 to 67 s each on 16 vCPUs (AMD EPYC, Intel Xeon).", "RPBE single point on a slab in our DFT code, with a search for lower electronic states, 2 runs (54 to 59 atoms): 16 to 65 s each on 16 vCPUs (AMD EPYC, Intel Xeon).", "searches for saddles and their ends with a learned potential, and not DFT (59 atoms): 41 s on one shared H100.", "rev-vdW-DF2 force constants of an adsorbate by finite differences in our DFT code (59 atoms): 703 s on 16 vCPUs (Intel Xeon)."]}